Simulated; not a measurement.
{"formula": "Ti4RhGa3", "space_group": "P4/mmm", "property": "Bader charges", "method": {"name": "r²SCAN, with Bader's analysis of the density", "program": "our DFT code", "known_error": "In our tests on over 100 crystals, our DFT code's and VASP's mean charges of an element differed by 0.01 e in the median, and by about 0.3 e at most, in perchlorates, where our DFT code's match a calculation with all the electrons."}, "notes": ["Sites are numbered by element in the order of the structure's list, and are given only where an element's atoms differ by 0.05 e or more.", "A Bader charge is not an oxidation state: in a salt it's usually smaller, and in an alloy it also counts how the atoms share the space.", "Our own script averages the atoms' charges, and gives any maximum of the density on a bond between two like atoms of a non-metal or metalloid to those atoms.", "Electrons between the atoms, as in an electride, count as an atom's unless the density has a maximum there."], "caution": "The crystal's structure or ground state is in some doubt; see the notes after the results.", "structure": {"cell": {"a": 3.318, "c": 11.224}, "sites": [["Ti", "2g", 0, 0, 0.1229], ["Ti", "2g", 0, 0, 0.3756], ["Rh", "1c", 0.5, 0.5, 0], ["Ga", "1d", 0.5, 0.5, 0.5], ["Ga", "2h", 0.5, 0.5, 0.2462]], "relaxed_in": "r²SCAN", "starting_structure": "a calculated one from the Alexandria database"}, "values": {"mean_charges_e": {"Ti": 1.11, "Rh": -1.55, "Ga": -0.97}, "charges_of_unlike_sites_e": {"Ti1": 1.22, "Ti2": 1.0, "Ga1": -1.05, "Ga2": -0.92}, "mean_basin_volumes_Å3": {"Ti": 11.3, "Rh": 21.2, "Ga": 19.0}}, "ground_state": {"method": "r²SCAN", "program": "our DFT code", "energy_above_hull_meV_per_atom": 122, "magnetic_order": "ferrimagnetic", "kind_of_order_is_decided_in_this_method": false}, "notes_on_the_results": {"notes": ["The remaining notes are on the crystal's structure and ground state.", "The magnetic order is undecided, since the lowest states are too close to rank with confidence. DFT often gives a metal weak moments that the real one lacks, so this one's may not be real."]}, "run_times": {"this_property": ["Our DFT code, r²SCAN single point with Bader charges (8 atoms, 768 k-points, spin-polarised): 4.6 min on 4 vCPUs (Intel Xeon)."]}}